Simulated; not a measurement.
{"formula": "Ca2Sb2O2Se3", "space_group": "C2/m", "property": "refractive index and optical absorption", "method": {"name": "r²SCAN by independent particles, moved to HSE06's gap, without excitons, local fields, phonons or spin–orbit coupling", "program": "dft", "known_error": "In our tests on 54 crystals with direct gaps over 1.2 eV, it missed the refractive index measured below the gap by 3% on average, while Abbe numbers were about a quarter too high, and absorption near the edge was often only half the measured."}, "notes": ["If p, d or f levels of Sb form a band edge, spin–orbit coupling mixes them, which can shrink the spread between polarisations.", "Coordinates of k are in the reciprocal axes of the conventional cell."], "caution": "Some of these results are doubtful; see the notes after them.", "values": {"refractive_index_at_long_wavelengths": 3.36, "electronic_permittivity": 11.8, "refractive_index_at_589_nm": 4.32, "refractive_index_at_589_nm_by_polarisation": {"at 6° from c": 2.47, "along b": 5.36, "nearly perpendicular to the bc plane": 5.12}, "birefringence_at_long_wavelengths": 1.65, "birefringence_at_589_nm": 2.89, "abbe_number": null, "onset_of_direct_absorption_at_1_per_μm_eV": 1.1, "onset_above_band_gap_eV": 0.48, "onset_of_direct_absorption_at_10_per_μm_eV": 1.84, "direct_absorption_at_589_nm_per_μm": 27, "efficiency_of_an_ideal_solar_cell_0.5_μm_thick_by_direct_absorption_percent": 13.4}, "structure": {"cell": {"a": 12.988, "b": 3.924, "c": 9.194, "beta": 122.1}, "sites": [["Ca", "4i", 0.1129, 0, 0.4014], ["Sb", "4i", 0.305, 0, 0.8567], ["O", "4i", 0.3133, 0, 0.648], ["Se", "2a", 0, 0, 0], ["Se", "4i", 0.3758, 0, 0.3034]], "relaxed_in": "r²SCAN", "starting_structure": "a calculated one, made by putting other elements into a structure from the Materials Project or the Crystallography Open Database and relaxing it with the learned potential PET-OMat"}, "ground_state": {"method": "r²SCAN", "program": "dft", "energy_above_hull_meV_per_atom": 4, "magnetic_order": "none"}, "notes_on_the_results": {"notes": ["Every transition is moved up by 0.19 eV, which makes the least direct gap 1.04 eV, as in HSE06. The band gap in HSE06 is 0.63 eV, and without phonons nothing is absorbed between the two.", "The transition across r²SCAN's least direct gap, at the zone-boundary point k = (1, 0, 0), is allowed: its Kane energy 2|p|²/m is 1.93 eV, as a mean over polarisations.", "Some polarisation reaches 1 per μm at 1.05 eV, and at 2.16 eV all of them do, a spread of 1.11 eV. The first polarisation lies at 43° from a and the last at 9° from c, 88° apart.", "Up to 8 eV, the mean ε₂, smoothed, has peaks of 19 at 2.5 eV, 14 at 3.3 eV and 5.8 at 6.7 eV.", "Light of 589 nm lies above the direct gap, so the index there is the real part of a complex one, which we haven't tested and which can change fast with the wavelength. The mean index doesn't rise from 656 nm to 486, where it is 4.71 and 3.75, so it has no Abbe number.", "The mean indices, the absorption, its onsets and the efficiency are from n and k averaged over the three principal polarisations, whose permittivities are the eigenvalues of the complex tensor. The electronic permittivity is the mean of those eigenvalues in the static limit, and so needn't be the mean index squared. At 589 nm the three polarisations have indices of 2.48, 5.12 and 5.36, and coefficients 4πk/λ of 0.99, 29 and 51 per μm. The onsets that are given for single polarisations are for linear ones, which needn't be these. Where the polarisations differ much, a real film or powder can be far from their mean, depending on its grains' size and orientation.", "Sunlight (AM1.5G) offers 61.4 mA/cm² above the band gap of 0.63 eV, of which a film 500 nm thick on a mirror, with no reflection at its front, absorbs 42.2 by direct transitions. With only the radiative loss of a perfect absorber with that gap, a film's efficiency would be 13.4%. With so indirect a gap a real film also absorbs with a phonon's help, as silicon does, and could be far more efficient.", "Spin–orbit coupling, which is left out, narrows the least direct gap by 0.07 eV, and may move the onsets by as much.", "The onsets share the error of HSE06's gap. In our tests on 27 semiconductors to which it gave under 1 eV, HSE06 missed the measured gap by 0.2 eV on average.", "The remaining notes are on the crystal's structure and ground state.", "In r²SCAN, a gap as narrow as this crystal's is often half the real one, or less."]}, "run_times": {"this_property": ["HSE06 single point with band energies (9 atoms, 81 k-points, bands at 7 k-points): 23 s on 16 vCPUs (AMD EPYC).", "r²SCAN single point with independent-particle optics, 2 runs (9 atoms, 200 k-points): 24 s (1 k-point for the optics, 24 empty bands) and 7.8 min (48 empty bands) on 4 vCPUs (AMD EPYC).", "Together these used 39 vCPU-minutes."]}}